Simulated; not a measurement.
{"formula": "CaMg5Se6", "space_group": "C2/m", "property": "electronic permittivity and Born charges", "method": {"name": "HSE06 perturbation theory, with the ions held, on the structure from r²SCAN", "program": "dft", "known_error": "In our tests of HSE06 on 19 crystals without moments, the electronic permittivity was typically 2% from the measured one, and at worst 35% too low."}, "notes": ["The indices and the reflectance, at normal incidence, hold well below the gap and above the vibrations, and the polarisability is by Clausius and Mossotti's relation. A single permittivity is a mean over directions, and the single index and the reflectance follow from the mean electronic permittivity. The principal indices are listed lowest first, and the birefringence is their spread.", "Tensors have x along a and y in the plane of a and b, and a Born tensor is that of the atom at its site's listed position, with a row for each direction of the field. An element's sites are numbered in the structure's order.", "The structure's stability wasn't tested in HSE06.", "The remaining notes are on the crystal's structure and ground state.", "The gap in r²SCAN is typically 20 to 30% too narrow, by our tests."], "caution": "Some of these results are doubtful; see the notes after them.", "structure": {"cell": {"a": 6.803, "b": 11.792, "c": 6.801, "beta": 109.43}, "sites": [["Ca", "2a", 0, 0, 0], ["Mg", "2d", 0, 0.5, 0.5], ["Mg", "4g", 0, 0.3321, 0], ["Mg", "4h", 0, 0.166, 0.5], ["Se", "4i", 0.259, 0, 0.7401], ["Se", "8j", 0.2409, 0.327, 0.7446]], "relaxed_in": "r²SCAN", "starting_structure": "a calculated one from the Alexandria database"}, "values": {"electronic_permittivity": 5.77, "refractive_index": 2.4, "principal_refractive_indices": [2.401, 2.404, 2.404], "birefringence": 0.002, "reflectance_below_the_gap": 0.17, "electronic_polarisability_Å3_per_formula_unit": 37.7, "electronic_permittivity_tensor": [[5.78, 0, 0], [0, 5.78, 0], [0, 0, 5.77]], "born_charges_e": [{"site": "Ca", "mean": 2.33, "tensor": [[2.33, 0, 0], [0, 2.35, 0], [-0.01, 0, 2.31]]}, {"site": "Mg1", "mean": 2.45, "tensor": [[2.38, 0, 0.01], [0, 2.56, 0], [0.01, 0, 2.39]]}, {"site": "Mg2", "mean": 2.49, "tensor": [[2.46, 0, 0], [0, 2.44, 0], [0, 0, 2.57]]}, {"site": "Mg3", "mean": 2.45, "tensor": [[2.52, 0, 0], [0, 2.44, 0], [0, 0, 2.4]]}, {"site": "Se1", "mean": -2.45, "tensor": [[-2.41, 0, -0.07], [0, -2.49, 0], [-0.07, 0, -2.46]]}, {"site": "Se2", "mean": -2.44, "tensor": [[-2.46, 0.03, 0.03], [0.02, -2.43, 0.05], [0.03, 0.06, -2.43]]}]}, "ground_state": {"method": "r²SCAN", "program": "dft", "energy_above_hull_meV_per_atom": 26, "magnetic_order": "none"}, "notes_on_the_results": {"notes": ["Those differ slightly, which adds to the error of any difference between the runs, and can by itself fail a check.", "The field's first k-mesh was too coarse, so HSE06's response is from a finer one."]}, "run_times": {"this_property": ["HSE06 single point (12 atoms, 12 k-points): 10 s on 16 vCPUs (Intel Xeon).", "HSE06 DFPT permittivity and Born charges with their ground state (12 atoms, 12 k-points): 5.0 min on 16 vCPUs (Intel Xeon).", "r²SCAN DFPT permittivity and Born charges with their ground state (12 atoms, 12 k-points): 1.9 min on 4 vCPUs (Intel Xeon).", "r²SCAN DFPT permittivity and Born charges with their ground state (12 atoms, 36 k-points, further k-points of its own for the field's response): 23 s on 16 vCPUs (AMD EPYC).", "HSE06 DFPT permittivity and Born charges with their ground state (12 atoms, 36 k-points, further k-points of its own for the field's response): 2.8 min on 32 vCPUs (Intel Xeon).", "Together these used 3.1 vCPU-hours."]}}